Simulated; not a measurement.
{"formula": "Cd3TeO6", "space_group": "P2_1/c", "property": "orbital make-up of the electronic states", "method": {"name": "r²SCAN, with Löwdin's projections of the states", "program": "our DFT code", "known_error": "In our tests on 61 crystals, our DFT code and VASP agreed within 0.05 eV on a centre and 1 point on a share nine times in ten, but another choice of orbitals often changes a share by 10 to 60% of itself, and typically moves a centre by 0.1 eV, or by 0.3 for an early metal's d and 0.7 for a metal's p."}, "notes": ["Our DFT code projects the states on free atoms' orbitals, made orthogonal by Löwdin's method, and our own script averages over energy, so counts and shares are approximate.", "A shell's centre is the mean energy of the middle 80% of its filled states, over all its element's atoms, and its marks are the means around their 10% and 90% points. Its count includes its share of the bonds, so a formally empty shell has one too.", "What a shell has below the lowest energy that is counted, as in the 2s bands of N, O and F, is left out, so its count can be short.", "In our tests against measurement (in arXiv:1505.05245 and arXiv:2007.11150), r²SCAN put the d states of Zn and Cd 1.6 to 3.2 eV too high.", "Energies are from the valence-band top, and states are counted down to −12 eV, or −17 for Cd 4d and Te 5s. A shell may have gaps between its marks, so its centre is a mean and needn't be a level. Weight in a distant band can pull a mark far out, and the centre too.", "The shares of the highest filled and the lowest empty state are means over any states that are degenerate with them. Those within 0.3 eV can differ, since a flatter band nearby can outweigh that state.", "These states are calculated without spin–orbit coupling, which would split Te 5p.", "The remaining notes are on the crystal's structure and ground state.", "A real form can lie above another if it is made at high pressure or temperature. DFT can also misrank two forms, as r²SCAN puts rutile above anatase, and hcp Co above bcc.", "The gap of an oxide of Zn, Cd, In or tetravalent Sn in r²SCAN is often half the real one."], "caution": "Some of these results are doubtful; see the notes after them.", "values": {"filled_shells": {"Cd 4d": {"electrons_per_atom": 9.9, "centre_eV": -6.32, "lower_mark_eV": -6.9, "upper_mark_eV": -4.6}, "Te 5s": {"electrons_per_atom": 0.7, "centre_eV": -9.44, "lower_mark_eV": -9.7, "upper_mark_eV": -6.9}, "Te 5p": {"electrons_per_atom": 1.2, "centre_eV": -5.12, "lower_mark_eV": -7.1, "upper_mark_eV": -3.0}, "O 2p": {"electrons_per_atom": 5.2, "centre_eV": -2.29, "lower_mark_eV": -6.1, "upper_mark_eV": -0.4}}, "shares_within_0.3_eV_of_the_valence_band_top_percent": {"O 2p": 91, "Cd 4d": 7, "the rest": 1}, "shares_within_0.3_eV_of_the_conduction_band_bottom_percent": {"O 2p": 13, "Te 5s": 11, "the rest": 76}, "shares_of_the_highest_filled_state_percent": {"O 2p": 92, "Cd 4d": 7, "the rest": 1}, "shares_of_the_lowest_empty_state_percent": {"Te 5s": 11, "O 2p": 7, "the rest": 82}}, "structure": {"cell": {"a": 5.506, "b": 5.66, "c": 9.757, "beta": 124.36}, "sites": [["Cd", "2a", 0, 0, 0], ["Cd", "4e", 0.2288, 0.0471, 0.7418], ["Te", "2d", 0.5, 0, 0.5], ["O", "4e", 0.1607, 0.1767, 0.4495], ["O", "4e", 0.2529, 0.7211, 0.419], ["O", "4e", 0.3981, 0.0728, 0.278]], "relaxed_in": "r²SCAN", "starting_structure": "a calculated one from the Materials Project"}, "ground_state": {"method": "r²SCAN", "program": "our DFT code", "energy_above_hull_meV_per_atom": 10, "magnetic_order": "none"}, "notes_on_the_results": {"notes": ["The rest of the states lies in shells that aren't named, such as most elements' outer s, or in no orbital, as between the atoms. At the conduction-band bottom it is so large that the named shells are a poor description. Most metals' empty p shells aren't projected on, so their neighbours' counts and shares take in part of that weight.", "The remaining notes are on the crystal's structure and ground state.", "The crystal lies 10 meV per atom above another structure of this formula, one from OQMD in space group R-3."]}, "run_times": {"this_property": ["Our DFT code, r²SCAN single point with density of states (20 atoms, 75 k-points, 700-point k-mesh for the density of states): 52 s on 16 vCPUs (Intel Xeon)."]}}